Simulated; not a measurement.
{"formula": "Ba4ZnIn3", "space_group": "P4/mmm", "property": "relaxed structure and formation energy", "method": {"name": "r²SCAN", "program": "dft", "known_error": "On alloys and other crystals with few anions or none in our tests, it missed measured formation enthalpies by 0.05 eV per atom and volumes by 1.5% on average. Its competing phases and elements may have used any of our builds. Put on one zero, their energies agreed within 0.13 meV per atom in nine of ten, but about one magnetic run in fifty ended in another state."}, "notes": ["A learned potential took the relaxation's first steps, and DFT finished it. No distortion of lower symmetry was looked for, except any that an order of spins or orbitals brings, so the crystal may be unstable against one.", "The hull is built from a list of measured and predicted phases of these elements, in the same method. Most of those were relaxed by a learned potential and then loosely by DFT, which in a few left the potential's cell as it was.", "The states at the Fermi level are averaged over about 0.1 eV.", "A label such as Ba1 counts that element's sites, in the structure's order.", "The formation energy is relative to bcc Ba, hcp Zn and tetragonal In.", "Our list of phases has no other structure of this formula, so none was compared."], "structure": {"cell": {"a": 4.211, "c": 16.981}, "sites": [["Ba", "2g", 0, 0, 0.1189], ["Ba", "2g", 0, 0, 0.3729], ["Zn", "1c", 0.5, 0.5, 0], ["In", "1d", 0.5, 0.5, 0.5], ["In", "2h", 0.5, 0.5, 0.2465]], "relaxed_in": "r²SCAN", "before_relaxation": {"source": "a calculated one from the Alexandria database", "space_group": "P4/mmm", "cell": {"a": 4.23, "c": 17.05}, "sites": [["Ba", "2g", 0, 0, 0.1196], ["Ba", "2g", 0, 0, 0.3734], ["Zn", "1c", 0.5, 0.5, 0], ["In", "1d", 0.5, 0.5, 0.5], ["In", "2h", 0.5, 0.5, 0.2472]]}}, "values": {"formation_energy_eV_per_atom": -0.426, "energy_above_hull_meV_per_atom": 63, "cohesive_energy_eV_per_atom": 2.53, "band_gap_eV": 0.0, "states_at_fermi_level_per_eV_per_atom": 0.76, "unenhanced_sommerfeld_coefficient_mJ_per_K2_per_mol_of_atoms": 1.79, "density_g_per_cm3": 5.29, "volume_Å3_per_atom": 37.64, "magnetic_order": "none", "dimensions_of_bonding": 3, "is_polar": false, "nearest_neighbours_Å": {"Ba–Zn": 3.6, "Ba–In": 3.67}, "neighbours": {"Ba1": "4 Zn at 3.60 Å, 4 In at 3.68 Å and 6 Ba (1 at 4.04, 4 at 4.21 and 1 at 4.31 Å)", "Ba2": "8 In (4 at 3.67 and 4 at 3.68 Å) and 6 Ba (4 at 4.21, 1 at 4.31 and 1 at 4.32 Å)", "Zn": "8 Ba at 3.60 Å [cube]", "In1": "8 Ba at 3.68 Å", "In2": "8 Ba (4 at 3.67 and 4 at 3.68 Å)"}, "lowest_mixture_of_other_formulas": [{"formula": "BaIn", "space_group": "Cmcm", "share_of_atoms": 0.621, "formation_energy_eV_per_atom": -0.579, "structure_is_from": "the Materials Project"}, {"formula": "Ba28In11", "space_group": "Imm2", "share_of_atoms": 0.229, "formation_energy_eV_per_atom": -0.395, "structure_is_by_analogy": true}, {"formula": "BaZn5", "space_group": "Cmcm", "share_of_atoms": 0.15, "formation_energy_eV_per_atom": -0.26, "structure_is_from": "the Materials Project"}], "energy_above_that_mixture_meV_per_atom": 63}, "notes_on_the_results": {"notes": ["The relaxed crystal is itself among the listed phases, one from Alexandria.", "No moments survive from a start with parallel spins. The first, coarse run had moments, which died in the relaxation."]}, "run_times": {"relaxation_and_ground_state": ["The learned potential PET-MAD, first guess at the structure, which DFT may not use (8 atoms): 11 s on 4 vCPUs (AMD EPYC).", "r²SCAN single point, 3 runs (8 atoms): from 9 s (144 k-points, light settings) to 17 s (144 k-points, spin-polarised, light settings) on 4 vCPUs (AMD EPYC), summing to 41 s.", "r²SCAN relaxation, 3 runs (8 atoms): from 10 s (288 k-points, 4 steps) to 20 s (243 k-points, spin-polarised, 5 steps) on 16 vCPUs (AMD EPYC), summing to 48 s.", "r²SCAN single point with band energies (8 atoms, 196 k-points, bands at 100 k-points): 9 s on 16 vCPUs (AMD EPYC).", "Together these used 19 vCPU-minutes."]}}